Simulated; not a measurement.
{"formula": "Cu4SiP8", "space_group": "I4_1/a", "property": "point defect", "of": {"defect": "C on P's site", "site": ["P", "16f", 0.1536, 0.4776, 0.1041]}, "method": {"name": "r²SCAN supercell at one k-point, searched from several starting structures in PBEsol, corrected for its size, and set against HSE06's band edges", "program": "VASP 6.6.1, with our DFT code for the band edges and the permittivity, and pydefect 0.10.1 for the correction", "known_error": "Twenty-four acceptors' levels were 0.26 eV from measured ones on average, and mostly too deep; formation energies were 0.5 eV off for Schottky and Frenkel pairs, nearly all in halides, and a like calculation of neutral oxygen vacancies was 0.8 eV off."}, "notes": ["Charges from +1 to −1 were calculated, in a supercell of 78 atoms whose images lie 12.1 Å apart. There, at one mean-value k-point, away from Γ, VASP relaxed eleven defect structures with PBEsol, and then, with r²SCAN, the best at each charge that the defect held. A relaxation stops, often at its first step in the second functional, once it is predicted to gain under 4 meV more in the first or 8 meV in the second, and that gain is counted. One that runs out of steps may have up to 50 meV left. The size correction (after Kumagai and Oba) uses a static permittivity of 15.1 to 15.5 by axis. Of two sites it is on the one that is lowest at a charge of −1, by 0.39 eV in PBEsol. Its other charges were started only there, and on another site its levels may differ.", "The remaining notes are on the crystal's structure and ground state.", "The gap in r²SCAN is typically 20 to 30% too narrow, by our tests."], "caution": "Some of these results are doubtful; see the notes after them.", "structure": {"origin_choice": 2, "cell": {"a": 12.182, "c": 5.7}, "sites": [["Cu", "16f", 0.0121, 0.0481, 0.6893], ["Si", "4a", 0, 0.25, 0.125], ["P", "16f", 0.0886, 0.1356, 0.3715], ["P", "16f", 0.1536, 0.4776, 0.1041]], "relaxed_in": "r²SCAN", "starting_structure": "a calculated one from the Materials Project"}, "values": {"host_band_gap_eV": 1.92, "stable_charges": [0, -1], "transition_levels": [{"charges": "0/-1", "above_valence_band_eV": 0.07, "below_conduction_band_eV": 1.85, "kind": "probably a shallow acceptor"}], "formation_energy_with_fermi_level_at_valence_band_top_eV": {"0": 2.42, "-1": 2.49}, "formation_energy_with_fermi_level_in_mid_gap_eV": 1.53, "growth_for_these_energies": {"favours_the_defect": "most", "chemical_potentials_from_elements_at_0_K_eV": {"C": -0.14, "P": -0.22}, "in_equilibrium_with": ["the phases into which the crystal would decompose, in its place", "solid Cu₂P from Alexandria", "solid CuP₂ from the Materials Project", "solid CuSi₂P₃ from Alexandria", "solid SiC from the Materials Project"]}, "unpaired_electrons": {"0": 1, "-1": 0}}, "ground_state": {"method": "r²SCAN", "program": "our DFT code", "energy_above_hull_meV_per_atom": 8, "magnetic_order": "none"}, "notes_on_the_results": {"notes": ["Aligned by the mean electrostatic potential, HSE06's valence-band top lies 0.41 eV below r²SCAN's, and its conduction-band bottom 0.08 eV above r²SCAN's, whose gap is 1.43 eV with the supercell's settings. Unless it is said below, a deep level stays put while those edges move, so its depth changes by that edge's shift.", "At a charge of 0 the hole has a wide orbital made of the band's own states, so that hole's energy is counted from the valence-band top, and moves with it from r²SCAN to HSE06.", "At a charge of −1, it has 3 P at 1.84 to 1.88 Å and 1 Cu at 2.09 Å, where P had 3 P at 2.18 to 2.22 Å and 1 Cu at 2.26 Å. At a charge of 0, with one unpaired electron, it has 3 P at 1.85 Å and 1 Cu at 2.11 Å, where P had 3 P at 2.18 to 2.22 Å and 1 Cu at 2.26 Å.", "These energies put the crystal 8 meV per atom above its competing phases of other formulas, which is within the functional's error, so it is taken as level with them, which narrows the chemical potentials' range or fixes them.", "With the Fermi level at the valence-band top, the formation energy is 3.33 eV at a charge of +1. By these runs that charge is never stable, and in a larger cell the defect may not keep it.", "The level (0/−1) is probably shallow, since nearly all of its depth is the correction for the cell's size. Only the nearest neighbours are listed, so longer bonds may be left out."]}, "run_times": {"this_property": ["Our DFT code, r²SCAN single point (26 atoms, 24 k-points): 16 s on 4 vCPUs (AMD EPYC).", "Our DFT code, HSE06 single point with band energies (26 atoms, 45 k-points, bands at 4 k-points): 5.0 min on 16 vCPUs (AMD EPYC).", "Our DFT code, r²SCAN single point with band energies (26 atoms, 45 k-points, bands at 4 k-points): 15 s on 4 vCPUs (AMD EPYC).", "Our DFT code, r²SCAN DFPT Γ-point phonons, permittivity and Born charges with their ground state (26 atoms, 45 k-points, further k-points of its own for the field's response): 1.7 min on 16 vCPUs (AMD EPYC).", "pydefect, finite-size charge corrections, 10 runs: 2 to 3 s each on 4 vCPUs (AMD EPYC), summing to 21 s.", "Its runs, timed or not, include those on the perfect crystal, and any on an element, but not those behind its hull of competing phases."]}}